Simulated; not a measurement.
{"formula": "Ca2InMoO6", "space_group": "P2_1/c", "property": "infrared spectrum", "method": {"name": "r²SCAN+U (U = 2.7 eV on Mo), from the harmonic vibrations at Γ and the Born charges, with those charges from Berry phases, and with the electronic permittivity in HSE06", "program": "dft", "known_error": "In our tests of r²SCAN on 200 measured infrared and Raman lines of 41 crystals, half of the frequencies were within 1.6% and nine in ten within 7%, soft ones worst, but no intensity was compared with a measurement; none of those tests was on a magnet."}, "notes": ["By symmetry, the optical modes are 12Ag + 12Bg, seen in Raman spectra alone; and 17Au + 16Bu, seen in infrared spectra alone.", "Only a few kinds of bond are examined in naming a mode's motion, so it may also stretch others.", "The lines are at their harmonic, transverse frequencies. Stability away from Γ wasn't calculated. Intensities are areas, averaged over directions and for a mole of the formula as it's written. A relative one has the largest as 100, and is null where symmetry forbids the line. Brackets give the direction of the field that is absorbed. Only the main shares of the kinetic energy are given.", "The remaining notes are on the crystal's structure and ground state.", "The gap in r²SCAN+U may be too narrow, but a U on Mo or W can also open a gap in a crystal that is really a metal.", "r²SCAN+U can choose the wrong magnetic order, or give one to a crystal that really has none.", "A U can give moments to a compound with one d electron that really has none, as it does the metal SrVO₃, and VO₂, whose ions really pair."], "caution": "Some of these results are doubtful; see the notes after them.", "structure": {"cell": {"a": 5.47, "b": 5.721, "c": 9.57, "beta": 124.32}, "sites": [["Ca", "4e", 0.2618, 0.057, 0.7499], ["In", "2a", 0, 0, 0], ["Mo", "2d", 0.5, 0, 0.5], ["O", "4e", 0.153, 0.0456, 0.2594], ["O", "4e", 0.2643, 0.6828, 0.0483], ["O", "4e", 0.3746, 0.2083, 0.0614]], "relaxed_in": "r²SCAN+U (U = 2.7 eV on Mo)", "starting_structure": "a calculated one from the Alexandria database"}, "values": {"infrared_active_lines": 33, "strongest_line_cm-1": 586, "its_intensity_km_per_mol": 1208, "total_intensity_km_per_mol": 11094, "highest_polar_longitudinal_frequency_cm-1": 760, "lines": [{"frequency_cm-1": 106, "symmetry": "Au (∥ b)", "relative_intensity": 0, "raman_active": false, "kinetic_energy": "In 33%, O 28%, Mo 25%"}, {"frequency_cm-1": 107, "symmetry": "Bu (⊥ b)", "relative_intensity": 11, "raman_active": false, "kinetic_energy": "In 50%, O 29%, Mo 18%"}, {"frequency_cm-1": 120, "symmetry": "Au (∥ b)", "relative_intensity": 2, "raman_active": false, "kinetic_energy": "In 50%, Mo 21%, Ca 19%"}, {"frequency_cm-1": 136, "symmetry": "Bu (⊥ b)", "relative_intensity": 6, "raman_active": false, "kinetic_energy": "Ca 41%, Mo 27%, O 17%"}, {"frequency_cm-1": 145, "symmetry": "Bu (⊥ b)", "relative_intensity": 32, "raman_active": false, "kinetic_energy": "Ca 47%, O 29%, In 17%"}, {"frequency_cm-1": 146, "symmetry": "Au (∥ b)", "relative_intensity": 2, "raman_active": false, "kinetic_energy": "In 42%, Ca 28%, Mo 21%"}, {"frequency_cm-1": 150, "symmetry": "Ag", "relative_intensity": null, "raman_active": true, "kinetic_energy": "O 70%, Ca 30%", "motion": "turns MoO₆ groups"}, {"frequency_cm-1": 161, "symmetry": "Ag", "relative_intensity": null, "raman_active": true, "kinetic_energy": "Ca 74%, O 26%"}, {"frequency_cm-1": 162, "symmetry": "Au (∥ b)", "relative_intensity": 2, "raman_active": false, "kinetic_energy": "Ca 56%, In 19%"}, {"frequency_cm-1": 169, "symmetry": "Bg", "relative_intensity": null, "raman_active": true, "kinetic_energy": "O 53%, Ca 47%"}, {"frequency_cm-1": 185, "symmetry": "Au (∥ b)", "relative_intensity": 3, "raman_active": false, "kinetic_energy": "O 36%, Ca 26%, In 25%"}, {"frequency_cm-1": 188, "symmetry": "Ag", "relative_intensity": null, "raman_active": true, "kinetic_energy": "Ca 85%"}, {"frequency_cm-1": 188, "symmetry": "Bg", "relative_intensity": null, "raman_active": true, "kinetic_energy": "Ca 59%, O 41%"}, {"frequency_cm-1": 193, "symmetry": "Bu (⊥ b)", "relative_intensity": 29, "raman_active": false, "kinetic_energy": "Ca 54%, O 34%"}, {"frequency_cm-1": 201, "symmetry": "Bu (⊥ b)", "relative_intensity": 59, "raman_active": false, "kinetic_energy": "In 48%, O 39%"}, {"frequency_cm-1": 201, "symmetry": "Au (∥ b)", "relative_intensity": 22, "raman_active": false, "kinetic_energy": "O 50%, In 22%, Ca 20%"}, {"frequency_cm-1": 204, "symmetry": "Au (∥ b)", "relative_intensity": 8, "raman_active": false, "kinetic_energy": "O 31%, Ca 29%, In 25%"}, {"frequency_cm-1": 217, "symmetry": "Bu (⊥ b)", "relative_intensity": 31, "raman_active": false, "kinetic_energy": "In 54%, O 23%, Mo 18%"}, {"frequency_cm-1": 219, "symmetry": "Bg", "relative_intensity": null, "raman_active": true, "kinetic_energy": "Ca 53%, O 47%"}, {"frequency_cm-1": 224, "symmetry": "Bg", "relative_intensity": null, "raman_active": true, "kinetic_energy": "Ca 56%, O 44%"}, {"frequency_cm-1": 249, "symmetry": "Au (∥ b)", "relative_intensity": 37, "raman_active": false, "kinetic_energy": "Mo 35%, O 25%, Ca 21%"}, {"frequency_cm-1": 261, "symmetry": "Ag", "relative_intensity": null, "raman_active": true, "kinetic_energy": "Ca 75%, O 25%"}, {"frequency_cm-1": 263, "symmetry": "Bg", "relative_intensity": null, "raman_active": true, "kinetic_energy": "Ca 52%, O 48%"}, {"frequency_cm-1": 265, "symmetry": "Bu (⊥ b)", "relative_intensity": 2, "raman_active": false, "kinetic_energy": "Ca 39%, Mo 26%, O 21%"}, {"frequency_cm-1": 274, "symmetry": "Au (∥ b)", "relative_intensity": 4, "raman_active": false, "kinetic_energy": "O 72%, Mo 21%", "motion": "bends MoO₆ groups"}, {"frequency_cm-1": 274, "symmetry": "Ag", "relative_intensity": null, "raman_active": true, "kinetic_energy": "O 80%, Ca 20%", "motion": "turns MoO₆ groups"}, {"frequency_cm-1": 287, "symmetry": "Bu (⊥ b)", "relative_intensity": 7, "raman_active": false, "kinetic_energy": "Mo 41%, O 35%, Ca 15%"}, {"frequency_cm-1": 299, "symmetry": "Ag", "relative_intensity": null, "raman_active": true, "kinetic_energy": "O 94%"}, {"frequency_cm-1": 306, "symmetry": "Bu (⊥ b)", "relative_intensity": 34, "raman_active": false, "kinetic_energy": "O 72%, Ca 23%", "motion": "bends MoO₆ groups"}, {"frequency_cm-1": 309, "symmetry": "Au (∥ b)", "relative_intensity": 15, "raman_active": false, "kinetic_energy": "O 40%, Ca 37%"}, {"frequency_cm-1": 312, "symmetry": "Bg", "relative_intensity": null, "raman_active": true, "kinetic_energy": "O 82%, Ca 18%", "motion": "turns MoO₆ groups"}, {"frequency_cm-1": 337, "symmetry": "Au (∥ b)", "relative_intensity": 98, "raman_active": false, "kinetic_energy": "O 55%, Mo 34%", "motion": "bends MoO₆ groups"}, {"frequency_cm-1": 339, "symmetry": "Bu (⊥ b)", "relative_intensity": 44, "raman_active": false, "kinetic_energy": "Mo 44%, O 33%"}, {"frequency_cm-1": 359, "symmetry": "Bg", "relative_intensity": null, "raman_active": true, "kinetic_energy": "O 93%", "motion": "bends MoO₆ groups"}, {"frequency_cm-1": 359, "symmetry": "Au (∥ b)", "relative_intensity": 0, "raman_active": false, "kinetic_energy": "O 73%", "motion": "bends MoO₆ groups"}, {"frequency_cm-1": 362, "symmetry": "Ag", "relative_intensity": null, "raman_active": true, "kinetic_energy": "O 92%"}, {"frequency_cm-1": 375, "symmetry": "Bu (⊥ b)", "relative_intensity": 71, "raman_active": false, "kinetic_energy": "O 67%, Mo 22%", "motion": "bends MoO₆ groups"}, {"frequency_cm-1": 400, "symmetry": "Bu (⊥ b)", "relative_intensity": 63, "raman_active": false, "kinetic_energy": "O 79%", "motion": "bends MoO₆ groups"}, {"frequency_cm-1": 420, "symmetry": "Ag", "relative_intensity": null, "raman_active": true, "kinetic_energy": "O 100%", "motion": "bends MoO₆ groups"}, {"frequency_cm-1": 421, "symmetry": "Au (∥ b)", "relative_intensity": 9, "raman_active": false, "kinetic_energy": "O 78%", "motion": "bends MoO₆ groups"}, {"frequency_cm-1": 427, "symmetry": "Ag", "relative_intensity": null, "raman_active": true, "kinetic_energy": "O 99%", "motion": "bends MoO₆ groups"}, {"frequency_cm-1": 430, "symmetry": "Bu (⊥ b)", "relative_intensity": 3, "raman_active": false, "kinetic_energy": "O 92%", "motion": "bends MoO₆ groups"}, {"frequency_cm-1": 434, "symmetry": "Bg", "relative_intensity": null, "raman_active": true, "kinetic_energy": "O 96%", "motion": "bends MoO₆ groups"}, {"frequency_cm-1": 452, "symmetry": "Bg", "relative_intensity": null, "raman_active": true, "kinetic_energy": "O 99%", "motion": "bends MoO₆ groups"}, {"frequency_cm-1": 456, "symmetry": "Au (∥ b)", "relative_intensity": 18, "raman_active": false, "kinetic_energy": "O 82%", "motion": "bends MoO₆ groups"}, {"frequency_cm-1": 528, "symmetry": "Ag", "relative_intensity": null, "raman_active": true, "kinetic_energy": "O 100%", "motion": "stretches Mo–O antisymmetrically"}, {"frequency_cm-1": 530, "symmetry": "Bu (⊥ b)", "relative_intensity": 33, "raman_active": false, "kinetic_energy": "O 95%", "motion": "stretches Mo–O antisymmetrically"}, {"frequency_cm-1": 531, "symmetry": "Ag", "relative_intensity": null, "raman_active": true, "kinetic_energy": "O 100%", "motion": "stretches Mo–O antisymmetrically"}, {"frequency_cm-1": 533, "symmetry": "Bg", "relative_intensity": null, "raman_active": true, "kinetic_energy": "O 99%", "motion": "stretches Mo–O antisymmetrically"}, {"frequency_cm-1": 538, "symmetry": "Au (∥ b)", "relative_intensity": 45, "raman_active": false, "kinetic_energy": "O 93%", "motion": "stretches Mo–O antisymmetrically"}, {"frequency_cm-1": 555, "symmetry": "Bu (⊥ b)", "relative_intensity": 71, "raman_active": false, "kinetic_energy": "O 96%", "motion": "stretches Mo–O antisymmetrically"}, {"frequency_cm-1": 557, "symmetry": "Au (∥ b)", "relative_intensity": 40, "raman_active": false, "kinetic_energy": "O 91%", "motion": "stretches Mo–O antisymmetrically"}, {"frequency_cm-1": 585, "symmetry": "Au (∥ b)", "relative_intensity": 15, "raman_active": false, "kinetic_energy": "O 89%", "motion": "stretches Mo–O antisymmetrically"}, {"frequency_cm-1": 586, "symmetry": "Bu (⊥ b)", "relative_intensity": 100, "raman_active": false, "kinetic_energy": "O 90%", "motion": "stretches Mo–O antisymmetrically"}, {"frequency_cm-1": 673, "symmetry": "Bg", "relative_intensity": null, "raman_active": true, "kinetic_energy": "O 98%", "motion": "stretches Mo–O antisymmetrically"}, {"frequency_cm-1": 756, "symmetry": "Bg", "relative_intensity": null, "raman_active": true, "kinetic_energy": "O 100%", "motion": "stretches Mo–O symmetrically"}, {"frequency_cm-1": 764, "symmetry": "Ag", "relative_intensity": null, "raman_active": true, "kinetic_energy": "O 100%", "motion": "stretches Mo–O symmetrically"}]}, "ground_state": {"method": "r²SCAN+U", "program": "dft", "energy_above_hull_meV_per_atom": 20, "magnetic_order": "antiferromagnetic"}, "notes_on_the_results": {"notes": ["Those differ slightly, which adds to the error of any difference between the runs, and can by itself fail a check.", "The field's k-mesh was a little too coarse. So HSE06's response is corrected by half of the change that PBEsol+U shows from that mesh to a converged one, since HSE06's electronic permittivity changed by about that share in our tests. Uncorrected, the mean electronic permittivity is 4.45. In our tests HSE06's electronic permittivity was 5% below the measured one in MnO, and 7 to 25% below PBEsol+U's in four oxides.", "The second strongest line, at 337 cm⁻¹, is 98% as strong as the strongest, so a small error could make them change places.", "The Born charges, as means over directions and each element's atoms, are 2.43 for Ca, 4.02 for In, 6.41 for Mo and −2.55 for O. A line's dipole needn't follow from the mean Born charges, since their principal values run from −4.45 to −1.52 for O."]}, "run_times": {"this_property": ["r²SCAN+U finite-difference Γ-point phonons with their ground state (40 atoms, 32 k-points, spin-polarised): 23 min on 16 vCPUs (Intel Xeon).", "r²SCAN+U single point with Berry-phase polarisation, 31 runs (40 atoms, 45 k-points, spin-polarised): 17 s to 2.5 min each on 16 vCPUs, summing to 49 min.", "HSE06 single point (40 atoms, 12 k-points, spin-polarised): 9.7 min on 16 vCPUs (Intel Xeon).", "HSE06 DFPT permittivity and Born charges with their ground state (40 atoms, 12 k-points, spin-polarised): 46 min on 32 vCPUs (Intel Xeon).", "PBEsol+U single point, 3 runs (40 atoms, spin-polarised): from 12 s (24 k-points) to 21 s (80 k-points) on 16 vCPUs, summing to 53 s.", "PBEsol+U search for the lowest filling of the orbitals (40 atoms, 9 k-points, spin-polarised, light settings): 4.8 min on 4 vCPUs (Intel Xeon).", "PBEsol+U single point with band energies, 4 runs (40 atoms, 80 k-points, spin-polarised): from 44 s (bands at 10 k-points) to 1.7 min (bands at 61 k-points) on 16 vCPUs (Intel Xeon), summing to 4.7 min.", "PBEsol+U DFPT permittivity and Born charges with their ground state (40 atoms, 12 k-points, spin-polarised): 5.2 min on 16 vCPUs (Intel Xeon).", "PBEsol+U DFPT permittivity and Born charges with their ground state (40 atoms, 54 k-points, further k-points of its own for the field's response, spin-polarised): 4.3 min on 16 vCPUs (Intel Xeon).", "Together these used 50 vCPU-hours."]}}